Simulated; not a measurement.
{"formula": "Cs3Pm2HoS6", "space_group": "C2/m", "property": "Bader charges", "method": {"name": "r²SCAN+rVV10, with Bader's analysis of the density", "program": "our DFT code", "known_error": "In our tests on ten compounds of lanthanides with 4f in the core, our DFT code's charge on the lanthanide was 0.03 to 0.08 e higher than VASP's, and no other element's differed by more."}, "notes": ["A Bader charge is not an oxidation state: in a salt it's usually smaller, and in an alloy it also counts how the atoms share the space.", "Our own script averages the atoms' charges, and gives any maximum of the density on a bond between two like atoms of a non-metal or metalloid to those atoms.", "The remaining notes are on the crystal's structure and ground state.", "Pm and Ho are calculated as trivalent, with their 4f electrons held in the core, so those moments and levels are left out. Their PAW files are pslibrary's, regenerated with an added f projector that was set by agreement with VASP.", "The gap in r²SCAN+rVV10 is usually too narrow, but the 4f levels that are left out, above all Pr's and Tb's, can really lie inside a wide gap, and make the real one narrower still."], "structure": {"cell": {"a": 7.149, "b": 12.384, "c": 8.385, "beta": 106.51}, "sites": [["Cs", "2a", 0, 0, 0], ["Cs", "4g", 0, 0.3318, 0], ["Pm", "4h", 0, 0.1666, 0.5], ["Ho", "2d", 0, 0.5, 0.5], ["S", "4i", 0.2371, 0, 0.6861], ["S", "8j", 0.2243, 0.3375, 0.6853]], "relaxed_in": "r²SCAN+rVV10", "starting_structure": "a calculated one from the Alexandria database"}, "values": {"mean_charges_e": {"Cs": 0.79, "Pm": 1.96, "Ho": 1.98, "S": -1.38}, "mean_basin_volumes_Å3": {"Cs": 35.6, "Pm": 18.6, "Ho": 15.6, "S": 32.7}}, "ground_state": {"method": "r²SCAN+rVV10", "program": "our DFT code", "energy_above_hull_meV_per_atom": 5, "magnetic_order_without_4f_moments": "none"}, "run_times": {"this_property": ["Our DFT code, r²SCAN+rVV10 single point with Bader charges (12 atoms, 108 k-points): 43 s on 16 vCPUs (Intel Xeon)."]}}